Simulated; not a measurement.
{"material": "amorphous Ta₅₈Al₄₂ oxide", "family": "optical oxide films and glasses", "design": {"base": "Ta", "second": "Al", "second_percent": 42, "third": null, "third_percent": 0, "fourth": null, "fourth_percent": 0}, "nominal_atomic_percent": {"Al": 13.64, "O": 67.53, "Ta": 18.83}, "method": "One cell of this glass, which learned potentials quenched from the melt and DFT then relaxed. One cell's values scatter about the glass's. Springs kept the hot anions from pairing. So fast a quench leaves more disorder than a real glass has, and the composition may really crystallise or unmix. VASP then calculated the cells in r²SCAN+rVV10 at one k-point, without spin. A cell counts as relaxed if no force is over 0.15 eV/Å. A learned potential proposes how the ions follow a strain or a field, and directions in which it slides are pinned. That can leave one cell's modulus a fifth too high. The moduli are Voigt's averages, an upper bound. Neighbours are counted within 1.32 times the cation's usual distance to its three nearest anions, and their means are over the cations. The mean bond length averages each kind of bond's median. The formation energy is from the elements' crystals and molecules, whose runs had their own cutoff and k-meshes, with no correction. The electrons' responses are plain r²SCAN's. The spectrum is of independent electrons on a finer mesh, with the empty bands raised by HSE06's shift. Tauc's line is fitted where α is 30,000 to 200,000 per cm, and no gap is given where it ends well below the cells' lowest transitions. The index is at 633 nm, from ε∞ in a finite field, with that spectrum's dispersion.", "check_against_measurements": {"summary": "Against measurements on dense films and bulk glasses of oxides and oxynitrides, this method's mean error, and its root-mean-square error in a change, were: density 1% low and 5% (45 cases); Young's modulus 18% low and 21% (29 cases); index 1% high and 3% (34 cases); dielectric constant κ 3% low and 37% (76 cases); Tauc gap 13% low and 23% (31 cases, and 1 with no value). Over amorphous materials of all sorts, they were 1% high and 2% for 50 bond lengths, and 1% high and 13% for 53 coordination numbers. No formation energy or thermal conductivity was compared.", "properties": {"density": {"bar": "met", "least_change_taken_as_resolved": "12%"}, "Young's modulus": {"bar": "missed, with an error in a change of 21% (23% among films), against a bar of 11% and 64% for predicting no change", "least_change_taken_as_resolved": "26%"}, "refractive index": {"bar": "missed, with an error in a change of 4.1% among films, against a bar of 3.5% and 19% for predicting no change", "least_change_taken_as_resolved": "7%"}, "dielectric constant κ": {"bar": "missed, with an error in a change of 37% (45% among films), against a bar of 15% and 90% for predicting no change", "least_change_taken_as_resolved": "57%"}, "Tauc gap": {"bar": "missed, with an error in a change of 23%, against a bar of 9% and 39% for predicting no change", "least_change_taken_as_resolved": "26%"}, "mean bond length": {"bar": "missed, with an error in a change of 2.7% among films, against a bar of 2% and 22% for predicting no change", "least_change_taken_as_resolved": "4%"}, "mean coordination number": {"bar": "missed, with an error in a change of 13% (15% among films), against a bar of 10% and 69% for predicting no change", "least_change_taken_as_resolved": "17%"}}}, "atoms_in_the_cell": {"Al": 14, "O": 66, "Ta": 18}, "density_g_per_cm3": 5.588, "youngs_modulus_gpa": 67.559, "mean_coordination": 4.75, "mean_bond_length_angstrom": 1.853, "formation_energy_ev_per_atom": -3.066, "static_dielectric_constant": 11.106, "refractive_index": 1.843, "tauc_gap_ev": 5.078, "bulk_modulus_gpa": 45.393, "shear_modulus_gpa": 26.981, "electronic_dielectric_constant": 3.292, "hse06_gap_between_levels_at_gamma_ev": 4.833, "failures": [], "structure_from_the_learned_potential": {"cubic_cell_side_angstrom": 11.228, "positions_angstrom": {"Al": [[7.108, 5.129, 6.604], [0.648, 10.807, 3.085], [1.253, 10.909, 5.942], [10.671, 1.51, 1.142], [4.309, 6.192, 6.008], [2.8, 8.748, 8.013], [4.619, 2.062, 11.228], [10.703, 8.492, 4.535], [8.675, 7.834, 6.857], [10.243, 5.171, 6.471], [6.93, 10.378, 6.085], [1.824, 6.989, 9.949], [11.195, 8.859, 7.875], [5.722, 7.838, 7.555]], "O": [[3.994, 3.654, 0.366], [0.445, 9.999, 4.655], [7.292, 3.927, 7.895], [9.1, 8.601, 3.758], [2.9, 6.388, 4.82], [0.039, 0.969, 6.124], [10.711, 0.136, 11.187], [3.219, 1.146, 0.435], [4.9, 6.365, 10.83], [7.834, 10.483, 1.959], [5.397, 6.887, 4.795], [8.105, 10.276, 10.042], [10.141, 4.32, 8.03], [3.276, 8.061, 9.721], [10.414, 5.401, 0.618], [0.837, 7.518, 0.09], [8.074, 6.32, 10.6], [4.028, 8.514, 1.367], [3.985, 7.742, 7.076], [4.871, 11.013, 2.365], [1.809, 10.008, 0.258], [3.686, 9.151, 4.159], [9.28, 8.59, 0.481], [1.428, 9.782, 7.268], [7.172, 4.443, 4.976], [8.893, 4.012, 2.487], [4.259, 6.051, 2.41], [8.793, 2.435, 6.031], [5.842, 6.137, 7.171], [7.077, 8.666, 6.618], [8.224, 6.644, 2.009], [9.274, 1.491, 8.616], [7.723, 1.838, 3.565], [3.921, 10.241, 8.106], [5.073, 1.619, 9.608], [8.958, 7.992, 8.575], [4.36, 1.94, 4.059], [2.383, 10.939, 2.756], [6.68, 8.411, 0.453], [0.279, 7.054, 3.978], [6.061, 1.753, 0.932], [11.029, 1.009, 2.724], [10.876, 9.436, 9.643], [8.512, 10.888, 5.513], [6.62, 0.179, 7.51], [1.222, 7.646, 8.422], [2.644, 0.508, 5.319], [6.644, 4.559, 1.12], [4.656, 10.258, 10.789], [6.187, 8.237, 9.219], [1.894, 5.33, 10.565], [4.308, 4.379, 5.913], [8.633, 3.799, 10.554], [0.389, 2.86, 0.525], [9.982, 10.487, 7.768], [3.977, 1.85, 7.079], [5.529, 10.776, 5.167], [10.11, 4.37, 4.891], [6.315, 8.469, 3.007], [1.903, 3.589, 4.884], [10.293, 8.305, 6.318], [1.363, 4.943, 2.51], [8.653, 6.086, 6.558], [11.199, 9.431, 2.209], [0.643, 5.667, 6.265], [8.914, 1.682, 0.916]], "Ta": [[9.678, 11.003, 9.627], [8.777, 3.391, 8.801], [8.05, 8.57, 2.239], [4.912, 5.135, 0.931], [4.879, 8.399, 10.879], [4.889, 0.589, 8.105], [8.011, 8.106, 10.212], [9.516, 0.797, 6.567], [8.524, 5.129, 0.955], [0.855, 4.637, 0.756], [3.413, 10.677, 1.06], [4.055, 11.121, 4.078], [8.554, 3.473, 4.292], [4.63, 7.743, 3.378], [1.287, 5.559, 4.499], [7.482, 1.081, 1.873], [0.127, 9.167, 0.384], [3.472, 2.797, 5.448]]}}, "structure_relaxed_by_dft": {"cubic_cell_side_angstrom": 11.17, "positions_angstrom": {"Al": [[7.071, 5.111, 6.548], [0.643, 10.79, 3.088], [1.251, 10.899, 5.944], [10.555, 1.52, 1.165], [4.289, 6.162, 5.993], [2.784, 8.726, 7.976], [4.552, 2.057, 11.141], [10.649, 8.486, 4.497], [8.641, 7.799, 6.79], [10.22, 5.163, 6.425], [6.929, 10.326, 6.028], [1.815, 6.947, 9.88], [11.118, 8.836, 7.85], [5.685, 7.817, 7.518]], "O": [[3.89, 3.633, 0.339], [0.455, 9.987, 4.659], [7.234, 3.916, 7.843], [9.022, 8.535, 3.783], [2.934, 6.418, 4.716], [0.045, 1.006, 6.155], [10.661, 0.11, 0.033], [3.159, 1.126, 0.385], [4.876, 6.316, 10.771], [7.775, 10.396, 1.968], [5.411, 6.848, 4.799], [8.058, 10.21, 10.017], [10.119, 4.32, 7.981], [3.257, 8.029, 9.667], [10.365, 5.394, 0.593], [0.868, 7.434, 0.13], [8.026, 6.261, 10.532], [3.991, 8.461, 1.381], [3.948, 7.702, 7.036], [4.875, 10.972, 2.347], [1.799, 9.921, 0.248], [3.636, 9.127, 4.173], [9.241, 8.509, 0.506], [1.43, 9.779, 7.27], [7.147, 4.42, 4.925], [8.893, 3.939, 2.457], [4.24, 5.978, 2.403], [8.746, 2.446, 6.046], [5.819, 6.116, 7.157], [7.043, 8.626, 6.575], [8.166, 6.569, 2.006], [9.23, 1.476, 8.58], [7.653, 1.808, 3.564], [3.963, 10.18, 8.031], [5.076, 1.608, 9.549], [8.924, 7.944, 8.511], [4.352, 1.948, 4.009], [2.374, 10.904, 2.74], [6.65, 8.341, 0.467], [0.284, 7.05, 3.927], [5.963, 1.765, 0.934], [10.948, 1.047, 2.753], [10.816, 9.383, 9.632], [8.513, 10.81, 5.446], [6.693, 0.212, 7.447], [1.2, 7.621, 8.373], [2.617, 0.576, 5.284], [6.607, 4.479, 1.11], [4.65, 10.206, 10.736], [6.162, 8.203, 9.178], [1.881, 5.272, 10.42], [4.273, 4.367, 5.874], [8.614, 3.757, 10.489], [0.337, 2.848, 0.514], [9.932, 10.424, 7.758], [4.006, 1.851, 7.035], [5.506, 10.741, 5.161], [10.093, 4.354, 4.85], [6.227, 8.382, 3.0], [1.885, 3.595, 4.829], [10.264, 8.274, 6.279], [1.38, 4.949, 2.46], [8.622, 6.058, 6.5], [11.143, 9.389, 2.248], [0.68, 5.675, 6.21], [8.797, 1.633, 0.91]], "Ta": [[9.631, 10.967, 9.627], [8.74, 3.379, 8.721], [7.962, 8.483, 2.259], [4.878, 5.066, 0.921], [4.862, 8.332, 10.837], [4.935, 0.587, 8.037], [7.982, 8.055, 10.156], [9.454, 0.78, 6.559], [8.484, 5.057, 0.939], [0.861, 4.617, 0.707], [3.386, 10.608, 1.037], [4.038, 11.078, 4.051], [8.531, 3.429, 4.277], [4.527, 7.654, 3.412], [1.298, 5.557, 4.432], [7.36, 1.04, 1.883], [0.107, 9.076, 0.42], [3.442, 2.774, 5.402]]}}, "run_times": ["melt and quench on the learned potential PET-MAD-S 1.6 (with VASP's single points, to correct its pressure), 6 runs (98 to 99 atoms): 3,941 to 5,619 s each on 4 vCPUs (AMD EPYC, Intel Xeon).", "r²SCAN+rVV10 relaxation in VASP, 6 runs (98 to 99 atoms): 377 to 1,003 s each on 16 vCPUs (AMD EPYC, Intel Xeon).", "r²SCAN response to a field in VASP, 4 runs (98 to 99 atoms): 983 to 2,695 s each on 16 vCPUs (AMD EPYC, Intel Xeon).", "r²SCAN+rVV10 force constants in VASP, 4 runs (98 to 99 atoms): 425 to 1,130 s each on 16 vCPUs (AMD EPYC).", "r²SCAN+rVV10 elastic constants in VASP, 6 runs (98 to 99 atoms): 780 to 1,467 s each on 16 vCPUs (AMD EPYC, Intel Xeon).", "HSE06 levels in VASP, 4 runs (98 to 99 atoms): 114 to 232 s each on 16 vCPUs (AMD EPYC, Intel Xeon).", "r²SCAN optical spectrum in VASP, 4 runs (98 to 99 atoms): 412 to 743 s each on 16 vCPUs (AMD EPYC, Intel Xeon)."]}